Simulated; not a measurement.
{"formula": "TiTa5Nb4", "space_group": "C2/m", "property": "plasma frequency and Fermi velocity", "method": {"name": "r²SCAN", "program": "The DFT code and BoltzTraP2 26.3.1", "known_error": "In our tests on 28 metals, its plasma frequencies missed the measured ones by 13% in the median and were mostly too high, most of all in the magnets Fe and FeSn, at 1.7 and 2.6 times the measured."}, "notes": ["The sums over the Fermi surface are at 300 K, without spin–orbit coupling. The plasma frequency is Drude's, unscreened. All electrons are taken to have one mean free path λ, which isn't calculated. Correlations that make electrons heavier are left out."], "caution": "Some of these results are doubtful; see the notes after them.", "structure": {"cell": {"a": 13.646, "b": 4.652, "c": 5.712, "beta": 98.44}, "sites": [["Ti", "2a", 0, 0, 0], ["Ta", "2c", 0, 0, 0.5], ["Ta", "4i", 0.1995, 0, 0.8993], ["Ta", "4i", 0.4021, 0, 0.2913], ["Nb", "4i", 0.1995, 0, 0.3964], ["Nb", "4i", 0.3996, 0, 0.7954]], "relaxed_in": "r²SCAN", "starting_structure": "a calculated one from the Alexandria database"}, "values": {"plasma_frequency_eV": 5.55, "rms_fermi_velocity_1e5_m_per_s": 3.83, "resistivity_times_mean_free_path_1e-16_ohm_m2": 6.76, "lowest_plasma_frequency_eV": 5.29, "highest_plasma_frequency_eV": 5.7, "resistivity_times_mean_free_path_along_best_axis_1e-16_ohm_m2": 6.38, "resistivity_times_mean_free_path_along_worst_axis_1e-16_ohm_m2": 7.45}, "ground_state": {"method": "r²SCAN", "program": "dft", "energy_above_hull_meV_per_atom": 25, "magnetic_order": "none"}, "notes_on_the_results": {"notes": ["The plasma frequency is 5.70 eV along b, 5.65 at 23° from [101] and 5.29 at 22° from [10−1], with a root mean square of 5.55. On their own k-mesh, these sums have 1.44 states per eV and atom at the Fermi level.", "The resistivity times λ is 6.38 × 10⁻¹⁶ Ω m² along b, 6.54 at 25° from [101] and 7.45 at 20° from [10−1], with a harmonic mean of 6.76.", "A check of the slopes at some points suggests that the interpolation makes the plasma frequency about 4% too low."]}, "run_times": {"this_property": ["r²SCAN single point with band energies, 27 runs (10 atoms, 270 k-points): from 9 s (bands at 119 k-points) to 39 s (bands at 1,402 k-points) on 16 vCPUs (AMD EPYC), summing to 13 min.", "BoltzTraP2, band interpolation and Boltzmann transport, 4 runs (10 atoms, 11 bands): from 3 s (119 irreducible k-points) to 36 s (2,482 irreducible k-points) on 4 vCPUs (AMD EPYC), summing to 51 s.", "BoltzTraP2, band interpolation and Boltzmann transport, 2 runs (10 atoms, 11 bands): 2.7 min (7,547 irreducible k-points) and 14 min (15,425 irreducible k-points) on 32 vCPUs.", "Together these used 12 vCPU-hours."]}}